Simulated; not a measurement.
{"step": "HF* → F* + H*", "covered_by": "F*, 9 in the cell, or 5.7 a nm²", "face": "PtSi(011)", "about": "Part of a network of reactions for the thermal atomic layer deposition of PtSi on itself. The slab was cut from the crystal at rev-vdW-DF2's lattice (a = 5.657, b = 3.626, c = 5.967 Å), and is 8.2 Å thick, with its lowest 50% of atoms held and Si outermost. In rev-vdW-DF2 it had the lowest surface energy of 37 endings of 9 low-index faces that aren't polar, each in its smallest cell, at chemical potentials midway between those of the film's equilibria with its two neighbouring solids. In rev-vdW-DF2's tests of this slab with Cl, CO and an adatom, a finer k-mesh than the energies' moved an energy of adsorption by up to 0.02 eV (1.4%), and more held layers by 0.11 eV (9.7%), where the percentages are of those energies' mean size.", "method": "Plane-wave PAW DFT in our DFT code. rev-vdW-DF2 made the structures and vibrations, from starts that learned potentials proposed, and r²SCAN+rVV10, optB88-vdW and RPBE are single points on those structures. optB88-vdW is close kin to rev-vdW-DF2, so their agreement shows little. RPBE has no dispersion, so it binds large fragments too weakly, to the slab and to each other. A star marks what is adsorbed. Energies are electronic, with no zero-point energy unless they say so. PET-MAD ran with D3 dispersion. The slab is Pt48Si48, with its lowest 48 atoms held, in a cell of 1.58 nm² by 22.5 Å, with a dipole correction. Its k-mesh is 2×2 shifted for structures and 2×2 shifted for energies, which are extrapolated from a Gaussian smearing of 0.2 eV. Each energy had a search for lower electronic states. rev-vdW-DF2's also tested for a magnet, and the other methods have spin only where it found one. In a bond or a structure the slab's atoms are marked (s) and the layer's (l), and z is from the slab's highest atom under the layer alone. Atoms count as bonded within 1.22 times the sum of their covalent radii plus 0.1 Å, and hollows of different stacking aren't told apart. Wavenumbers are with the slab held still, so by the reduced mass the stretch of a bond to one of its atoms is too low, by up to about half where that atom is much the lighter. The layer is held still too, so the stretch of a heavy atom's bond to one of its light atoms can be several times too low. The layer's copies are spectators, and whatever the equation names is added to them. Every structure has that same count, which stay whole on the slab but are arranged anew, and its energy is taken against the layer alone, as its own search arranged it, which needn't be the lowest way. What is added can squeeze the spectators into the rest of a small cell, which can cost more than on a wide face at this coverage. Only a metal atom that is added, bare or in a complex, may bond to spectators, and not if one of its ligands is their like. Any other bond to one counts as another species, and so as another step. Whether such a layer would form, or last at a process's temperature, isn't tested here. Each reactant and product is at its lowest found, in a cell of its own with the whole layer.", "the_layer_alone_in_rev-vdW-DF2": {"copies_by_their_bonds": {"F to 1 Si": 9}, "it_rebuilds_the_face": "It moves atoms of the slab by up to about 0.8 Å."}, "search": "The learned potential PET-MAD began 18 scans and 40 guesses with the bonds half made, tried tops in 64 further arrangements of the spectators, and refined the lowest. DFT tried 3 of its lowest paths, and a lower one may exist. Moves between sites, of the spectators too, are taken to be faster than the step.", "known_errors": ["Against 15 barriers of small molecules on Ru, Rh, Ir and NiAl, derived from measurements (three are those of functionals that match molecular beams, one of them RPBE), the mean absolute error was 0.41 eV (46% of the mean size) in rev-vdW-DF2, 0.50 (55%) in r²SCAN+rVV10, 0.35 (39%) in optB88-vdW and 0.16 (18%) in RPBE. On average rev-vdW-DF2 put the 7 from the gas 0.56 eV (77%) too low, the 5 splittings on the surface 0.29 eV (31%) too low and the 3 recombinations 0.28 eV (22%) too high. In rev-vdW-DF2, 29 differences between them of over 0.2 eV (0.87 on average) were 58% off, and 86% had the right sign. So rev-vdW-DF2 missed our pass mark (0.2 eV and 25%, with differences under 50% off and 85% right in sign). RPBE met it. Trends between faces are barely tested. No measured case had a halogen, a precursor or a large ligand, or was on Mo or a silicide.", "That check is of clean faces. Among spectators only two values were checked, water's binding among O on Ru and CO's barrier to burning among O on Rh (with 0.44 of a layer, against the measured 0.5), and the mean absolute error was 0.18 eV (20% of the mean size) in rev-vdW-DF2, 0.33 (37%) in r²SCAN+rVV10, 0.18 (21%) in optB88-vdW and 0.27 (30%) in RPBE. These are too few for a pass.", "A lower arrangement may exist. A fragment that is no step's reactant has seldom had such a start.", "Of 161 random states and tops on covered faces, a search twice as long from another seed found one lower by over 0.1 eV for 29 (18%), by 1.12 eV at most, and only a higher one for 25. It found one for 1 of the 2 that had none.", "In 14 random cases with no spin in the narrower cells, VASP's r²SCAN+rVV10 gave the saddles' heights over their two ends within 0.008 eV of this program's on average (1.0% of their mean size), and 0.04 eV at worst."], "outcome": "The top is a saddle that was converged on DFT's forces, with a negative curvature along its mode. DFT relaxations from its two sides gave the structures before and after it. Those could stop at 0.05 eV/Å, so either may be a shelf and no true minimum.", "top_above_the_reactants_eV": {"covered": {"r²SCAN+rVV10": 1.29, "optB88-vdW": 1.19, "RPBE": 1.31}, "clean": {"rev-vdW-DF2": 0.27, "r²SCAN+rVV10": 0.22, "optB88-vdW": 0.33, "RPBE": 0.4}}, "top_above_the_free_molecule_eV": {"covered": {"r²SCAN+rVV10": 0.9, "optB88-vdW": 0.86, "RPBE": 1.33, "signs": "agree"}, "clean": {"rev-vdW-DF2": 0.04, "r²SCAN+rVV10": -0.04, "optB88-vdW": 0.07, "RPBE": 0.35}}, "top_above_the_products_eV": {"covered": {"r²SCAN+rVV10": 1.77, "optB88-vdW": 1.69, "RPBE": 1.61}, "clean": {"rev-vdW-DF2": 2.48, "r²SCAN+rVV10": 2.81, "optB88-vdW": 2.57, "RPBE": 2.56}}, "reaction_energy_eV": {"covered": {"r²SCAN+rVV10": -0.48, "optB88-vdW": -0.5, "RPBE": -0.3, "signs": "agree"}, "clean": {"rev-vdW-DF2": -2.21, "r²SCAN+rVV10": -2.59, "optB88-vdW": -2.24, "RPBE": -2.17}}, "rise_of_the_top_from_the_clean_face_eV": {"r²SCAN+rVV10": 0.94, "optB88-vdW": 0.79, "RPBE": 0.98, "signs": "agree"}, "rates": {"about": "By transition-state theory, at kT/h over the highest in free energy of the top and the two sides, with no tunnelling, diffusion or count of equivalent paths. Where two fragments meet, a constant is per site, and is to be multiplied by both coverages. The adsorbate's atoms vibrate harmonically on a rigid slab, with imaginary modes and those under 50 cm⁻¹ raised to that, which understates the entropy of what is loosely bound. They leave out the layer's own vibrations and the entropy of its arrangements.", "°C": [200, 300, 400], "forward": {"rev-vdW-DF2_zero_point_change_to_the_top_eV": -0.15, "rev-vdW-DF2_prefactor_over_the_top_at_300_°C_per_s": "5.4e+11", "log10_rate_constant_per_s": {"rev-vdW-DF2": [1.0, 2.9, 4.2], "r²SCAN+rVV10": [-0.4, 1.7, 3.2], "optB88-vdW": [0.6, 2.6, 3.9], "RPBE": [-0.7, 1.5, 3.0], "range": [1.7, 1.4, 1.2], "range_without_RPBE": [1.4, 1.2, 1.0]}}, "backward": {"rev-vdW-DF2_zero_point_change_to_the_top_eV": -0.09, "rev-vdW-DF2_prefactor_over_the_top_at_300_°C_per_s": "5.8e+12", "log10_rate_constant_per_s": {"rev-vdW-DF2": [-3.0, -0.2, 1.8], "r²SCAN+rVV10": [-5.1, -2.0, 0.3], "optB88-vdW": [-4.3, -1.3, 0.8], "RPBE": [-3.5, -0.6, 1.4], "range": [2.1, 1.8, 1.5], "range_without_RPBE": [2.1, 1.8, 1.5]}}, "from_the_gas": {"about": "Of an ideal gas that is trapped at every collision, and then either leaves or takes this step, on 15 sites a nm². It assumes a free way to where the path begins, which may be a ready hole in the layer, so the real chance may be orders of magnitude lower.", "collisions_per_site_and_s_at_10_Pa": [18000.0, 16000.0, 15000.0], "log10_chance_per_collision_if_the_way_in_is_free": {"rev-vdW-DF2": [-11.0, -9.5, -8.4], "r²SCAN+rVV10": [-11.3, -9.8, -8.7], "optB88-vdW": [-10.9, -9.4, -8.3], "RPBE": [-15.9, -13.5, -11.9], "range": [5.0, 4.1, 3.6], "range_without_RPBE": [0.4, 0.4, 0.4]}}}, "in_rev-vdW-DF2": {"apart": {"HF*": "no bond to the slab", "F*": "F to 1 Si", "H*": "H to 1 Pt"}, "along_the_path": {"before": {"eV_against_the_top_on_the_structures_mesh": -0.76, "parting_F1–H2_Å": 0.94, "bonded": "it lies clear of the slab"}, "top": {"eV_against_the_top_on_the_structures_mesh": 0.0, "parting_F1–H2_Å": 1.2, "bonded": "F to 1 Si; H to 1 Pt"}, "after": {"parting_F1–H2_Å": 2.36, "bonded": "F to 1 Si; H to 1 Pt"}}, "at_the_top": {"bonds_to_the_slab_Å": {"F1–Si(s)": [1.87], "H2–Pt(s)": [1.92]}, "own_bonds_Å": {"F1–H2": 1.2}, "bader_charge_e": -0.34, "bader_charges_e": {"F1": -0.75}, "work_function_eV": {"the_layer_alone": 6.25, "with_it": 6.27}, "wavenumbers_cm-1": "858i 148 337 453 645 907", "to_the_nearest_spectators_Å": ["F1–F(l) 2.41", "H2–F(l) 3.48", "H2–F(l) 3.60"]}}, "notes_on_the_results": {"doubts": ["HF*, with the layer, moves an atom of the slab by about 1.68 Å, so it doesn't simply lie on the face as that was cut.", "F*, with the layer, moves an atom of the slab by about 1.79 Å, so it doesn't simply lie on the face as that was cut.", "H*, with the layer, moves an atom of the slab by about 1.76 Å, so it doesn't simply lie on the face as that was cut.", "In rev-vdW-DF2 1 of 4 starts of H* didn't stay as they were. The lowest of those moved an atom of the surface by 1.9 Å, 0.40 eV above the given state.", "The top, with the layer, moves an atom of the slab by about 0.83 Å, so it doesn't simply lie on the face as that was cut."]}, "run_times": ["a search for a fragment's layers with the learned potential PET-MAD (120 atoms): 4,439 s on 16 vCPUs (AMD EPYC).", "anneals by molecular dynamics, and relaxations with a learned potential, and not DFT (105 atoms): 103 s on one shared H100.", "relaxations with a learned potential, and not DFT (105 atoms): 1 s on one shared H100.", "rev-vdW-DF2 relaxation of a slab in our DFT code, 3 runs (105 atoms): 123 to 267 s each on 16 vCPUs (AMD EPYC, Intel Xeon).", "rev-vdW-DF2 single point on a slab in our DFT code, with a search for lower electronic states, 4 runs (105 to 107 atoms): 26 to 449 s each on 16 vCPUs (AMD EPYC, Intel Xeon).", "a search for a fragment's poses with the learned potential PET-MAD (98 atoms): 250 s on 16 vCPUs (AMD EPYC).", "a search for a step's saddles with the learned potential PET-MAD, 2 runs (98 to 107 atoms): 1,429 to 1,726 s each on 16 vCPUs (AMD EPYC).", "a search for a fragment's poses among spectators with the learned potential PET-MAD (107 atoms): 726 s on 16 vCPUs (Intel Xeon).", "rev-vdW-DF2 search for a saddle and its ends in our DFT code, with the learned potential PET-MAD choosing the steps (107 atoms): 1,748 s on 16 vCPUs (AMD EPYC).", "r²SCAN+rVV10 single point on a slab in our DFT code, with a search for lower electronic states, 2 runs (105 to 107 atoms): 110 to 458 s each on 16 vCPUs (AMD EPYC, Intel Xeon).", "optB88-vdW single point on a slab in our DFT code, with a search for lower electronic states, 2 runs (105 to 107 atoms): 63 to 66 s each on 16 vCPUs (Intel Xeon).", "RPBE single point on a slab in our DFT code, with a search for lower electronic states, 2 runs (105 to 107 atoms): 22 to 31 s each on 16 vCPUs (AMD EPYC).", "rev-vdW-DF2 force constants of an adsorbate by finite differences in our DFT code (107 atoms): 501 s on 16 vCPUs (Intel Xeon)."]}